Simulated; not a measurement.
{"formula": "CeRuPO", "space_group": "P4/nmm", "property": "optical response and colour of a metal", "method": {"name": "r²SCAN", "program": "dft", "known_error": "In our tests on 21 metals, its reflectance near 633 nm missed the measured one by 4 percentage points in the median, but by 19 to 28 in copper, TiN and AuAl₂, and in an earlier test by 38 in VN."}, "notes": ["The spectrum is that of independent particles, without local fields or spin–orbit coupling. The free electrons' damping isn't calculated, but taken as 0.1 eV. The transitions between bands are smeared by 0.1 eV, and their lifetimes, which would smooth peaks and dips, are left out.", "A reflectance is a flat surface's at normal incidence, and the colour is that of its mirror reflection in daylight. They and ε are means over polarisations. The film is free-standing and has that mean ε, and the sunlight is AM1.5G. The sphere is far smaller than the wavelength, and a value for a range is a mean over photon energy.", "These are the figures of the magnetic order that is given, and can change much with that order. The plasma energy and colour can be far off if the moments are false. Correlation, which makes the electrons of a narrow f band heavier, is left out, so the real plasma energies are probably lower. r²SCAN misplaces the f levels of Ce, so the transitions from or to them are unreliable.", "The lowest plasmon is taken as the first energy at which ε₁ rises through zero with an ε₂ under 2, or under 5 if that zero is sharp. The strongest peak of energy loss can lie far higher. Over 8 eV ε₁ often grazes zero, so the plasmon can be many eV wide, and another zero could have counted. Its energy hasn't been tested against measurement.", "The remaining notes are on the crystal's structure and ground state.", "r²SCAN leaves the 4f electron of trivalent Ce at the Fermi level, which can make an insulator a metal. A partly filled 4f shell has several states in r²SCAN, and a calculation can end in one that is up to 0.1 eV per atom above the lowest.", "r²SCAN can give a metal moments that are too large, or that the real one lacks, and can choose the wrong order."], "structure": {"origin_choice": 2, "cell": {"a": 4.004, "c": 8.097}, "sites": [["Ce", "2c", 0.25, 0.25, 0.3502], ["Ru", "2a", 0.75, 0.25, 0], ["P", "2c", 0.25, 0.25, 0.8565], ["O", "2b", 0.75, 0.25, 0.5]], "relaxed_in": "r²SCAN", "starting_structure": "a calculated one from the Materials Project"}, "values": {"unscreened_plasma_energy_of_free_electrons_eV": 1.85, "least_unscreened_plasma_energy_over_polarisations_eV": 0.89, "polarisation_of_plasmon_and_onset": "across c", "lowest_plasmon_eV": 16.48, "interband_onset_eV": null, "reflectance_percent": {"450 nm": 35, "550 nm": 38, "633 nm": 40, "650 nm": 41}, "permittivity_at_633_nm": {"ε1": 2.9, "ε2": 12}, "interband_ε2": {"0.5 eV": 24, "0.75 eV": 23, "1 eV": 14, "1.25 eV": 14, "1.5 eV": 17, "2 eV": 12, "3 eV": 8.2, "5 eV": 5.9}, "colour_CIELAB": {"L*": 68, "a*": 4, "b*": 4, "C*": 6}, "sunlight_absorbed_by_an_opaque_piece_percent": 58, "daylight_through_a_10_nm_film_percent": 40, "width_of_hyperbolic_range_eV": 0.0, "absorption_of_a_small_sphere_in_water_um2_per_um3": {"400 to 700 nm": 17, "700 to 1350 nm": 6.4}, "mean_interband_ε2_from_800_to_2500_nm": 17}, "ground_state": {"method": "r²SCAN", "program": "dft", "energy_above_hull_meV_per_atom": 0, "magnetic_order": "ferromagnetic"}, "notes_on_the_results": {"notes": ["The free electrons' plasma energy is 1.85 eV (2.2 across c and 0.9 along c). The plasmon is given for light polarised across c, where the crystal conducts best. That polarisation's ε₁ first rises through zero at 0.42 eV, but with an ε₂ of 24 that is too damped to count as a plasmon. The lowest zero that is sharp, or has little loss, is the plasmon at 16.48 eV.", "Up to 8 eV, the mean ε₂ of the transitions between bands has local peaks of 18 at 1.6 eV and 6.9 at 6.6 eV. For light polarised across c, the ε₂ of the transitions between bands is already over 1 at 0.3 eV, the lowest energy that is looked at, so no onset is given. A clear window, in which it stays under 1 just above the plasmon, is looked for only where the plasmon lies under 5 eV.", "At 633 nm, by axis, ε is 2.6 + 15i across c and 3.5 + 7.0i along c. Depending on the polarisation, it reflects 46% across c and 30% along c, a contrast of 16 points.", "Between 0.5 and 5 eV, a small sphere of it in water absorbs with its most prominent peak at 4.28 eV, where its cross-section for each volume is 35 μm² per μm³ and ε is 1.3 + 5.9i for the polarisation that absorbs most. The sphere's plasmon needs ε₁ near −3.5 and a small ε₂.", "From 7.41 eV to 8 eV, the highest that is looked at, ε₁ is negative for one polarisation and positive for another, and that is the widest of several such stretches. But to count as hyperbolic it has to be larger in size than ε₂ in both, and no such range is 0.05 eV wide. Within that stretch it comes nearest at 7.84 eV, where ε is 2.9 + 5.5i across c and −0.67 + 5.7i along c."]}, "run_times": {"this_property": ["r²SCAN single point with independent-particle optics (8 atoms, 864 k-points, 74 empty bands, spin-polarised): 18 min on 4 vCPUs (AMD EPYC)."]}}